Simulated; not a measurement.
{"formula": "Dy3Cu4Si4", "space_group": "Immm", "property": "orbital make-up of the electronic states", "method": {"name": "r²SCAN, with Löwdin's projections of the states", "program": "our DFT code", "known_error": "In our tests on 61 crystals, our DFT code and VASP agreed within 0.05 eV on a centre and 1 point on a share nine times in ten, but another choice of orbitals often changes a share by 10 to 60% of itself, and typically moves a centre by 0.1 eV, or by 0.3 for an early metal's d and 0.7 for a metal's p."}, "notes": ["Our DFT code projects the states on free atoms' orbitals, made orthogonal by Löwdin's method, and our own script averages over energy, so counts and shares are approximate.", "A shell's centre is the mean energy of the middle 80% of its filled states, over all its element's atoms, and its marks are the means around their 10% and 90% points. Its count includes its share of the bonds, so a formally empty shell has one too.", "Energies are from the Fermi level, and states are counted down to −12 eV, or −17 for Dy 5d and Si 3p. A shell may have gaps between its marks, so its centre is a mean and needn't be a level. Weight in a distant band can pull a mark far out, and the centre too.", "Densities of states are of both spins, and are converged to about 5%, except beside narrow peaks and in dips. Those at the Fermi level are averaged over about 0.1 eV, so beside a steep edge they take in its tail.", "The rest of the states lies in shells that aren't named, such as most elements' outer s, or in no orbital, as between the atoms. Most metals' empty p shells aren't projected on, so their neighbours' counts and shares take in part of that weight.", "The d shell of Dy is wide enough to take in part of the neighbours' states, so its weight in the filled states and at the Fermi level can be too high.", "The remaining notes are on the crystal's structure and ground state.", "Dy is calculated as trivalent, with its 4f electrons held in the core, so their moment and levels are left out. Its PAW file is pslibrary's, regenerated with an added f projector that was set by agreement with VASP."], "structure": {"cell": {"a": 4.118, "b": 6.505, "c": 13.631}, "sites": [["Dy", "2a", 0, 0, 0], ["Dy", "4j", 0.5, 0, 0.3696], ["Cu", "8l", 0, 0.31, 0.3313], ["Si", "4h", 0, 0.1845, 0.5], ["Si", "4i", 0, 0, 0.216]], "relaxed_in": "r²SCAN", "starting_structure": "a calculated one from the Materials Project"}, "values": {"filled_shells": {"Dy 5d": {"electrons_per_atom": 2.4, "centre_eV": -2.79, "lower_mark_eV": -7.6, "upper_mark_eV": -0.5}, "Cu 3d": {"electrons_per_atom": 9.7, "centre_eV": -3.45, "lower_mark_eV": -4.4, "upper_mark_eV": -2.3}, "Si 3p": {"electrons_per_atom": 3.2, "centre_eV": -2.94, "lower_mark_eV": -5.7, "upper_mark_eV": -0.8}}, "states_at_the_fermi_level_per_eV_per_atom": 0.2, "mean_states_per_eV_per_atom_in_ranges_from_the_fermi_level": {"−1.5 to 0 eV": 0.52, "−0.3 to 0 eV": 0.26, "0 to 0.3 eV": 0.16, "0 to 1.5 eV": 0.24}, "shares_at_the_fermi_level_percent": {"Dy 5d": 45, "Si 3p": 31, "Cu 3d": 15, "the rest": 9}, "states_at_the_fermi_level_per_eV_per_atom_of_its_element": {"Dy 5d": 0.32, "Cu 3d": 0.084, "Si 3p": 0.17}}, "ground_state": {"method": "r²SCAN", "program": "our DFT code", "energy_above_hull_meV_per_atom": 6, "magnetic_order_without_4f_moments": "none"}, "notes_on_the_results": {"notes": ["Within 1.5 eV of the Fermi level the density of states, per eV and atom and averaged over about 0.1 eV, is highest (0.77) at the lower end of that range. Within 1.5 eV of the Fermi level it is lowest (0.14) at +0.25 eV."]}, "run_times": {"this_property": ["Our DFT code, r²SCAN single point with density of states (11 atoms, 9×9×9 k-mesh, 17×17×17 k-mesh for the density of states): 64 s on 16 vCPUs (AMD EPYC)."]}}